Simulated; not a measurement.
{"formula": "Pu3Au4Zn2", "space_group": "C2/m", "property": "orbital make-up of the electronic states", "method": {"name": "r²SCAN, with Löwdin's projections of the states", "program": "our DFT code", "known_error": "In our tests on 61 crystals, our DFT code and VASP agreed within 0.05 eV on a centre and 1 point on a share nine times in ten, but another choice of orbitals often changes a share by 10 to 60% of itself, and typically moves a centre by 0.1 eV, or by 0.3 for an early metal's d and 0.7 for a metal's p."}, "notes": ["Our DFT code projects the states on free atoms' orbitals, made orthogonal by Löwdin's method, and our own script averages over energy, so counts and shares are approximate.", "A shell's centre is the mean energy of the middle 80% of its filled states, over all its element's atoms, and its marks are the means around their 10% and 90% points. Its count includes its share of the bonds, so a formally empty shell has one too.", "In our tests against measurement (in arXiv:1505.05245 and arXiv:2007.11150), r²SCAN put the d states of Zn and Cd 1.6 to 3.2 eV too high.", "Energies are from the Fermi level, and states are counted down to −12 eV, or −17 for Pu 6d and Zn 3d. A shell may have gaps between its marks, so its centre is a mean and needn't be a level. Weight in a distant band can pull a mark far out, and the centre too.", "In reality the 5f states of Pu are much changed by spin–orbit coupling and by correlation, which are left out, so their figures are only a rough guide.", "Densities of states are of both spins, and are converged to about 5%, except beside narrow peaks and in dips. Those at the Fermi level are averaged over about 0.1 eV, so beside a steep edge they take in its tail.", "The rest of the states lies in shells that aren't named, such as most elements' outer s, or in no orbital, as between the atoms. Most metals' empty p shells aren't projected on, so their neighbours' counts and shares take in part of that weight.", "The d shell of Pu is wide enough to take in part of the neighbours' states, so its weight in the filled states and at the Fermi level can be too high.", "These states are calculated without spin–orbit coupling, which would split Au 5d.", "The remaining notes are on the crystal's structure and ground state.", "A partly filled 5f shell has several states in r²SCAN, and a calculation can end in one that is up to 0.1 eV per atom above the lowest, with another gap and another ranking of the magnetic orders. In our tests, r²SCAN's volumes for metals with moments on plutonium ran from 6% too small to 10% too large.", "The ground state's moments on plutonium are the spins alone, without the orbital moments that spin–orbit coupling brings. The real moments on plutonium, and their order, may be quite different, and in many such metals they vanish.", "DFT can miss strong correlation in the 5f bands of plutonium, so the real states at the Fermi level may be quite different.", "r²SCAN can give a metal moments that are too large, or that the real one lacks, and can choose the wrong order."], "caution": "The crystal's structure or ground state is in some doubt; see the notes after the results.", "values": {"filled_shells": {"Pu 6d": {"electrons_per_atom": 2.6, "centre_eV": -2.97, "lower_mark_eV": -6.4, "upper_mark_eV": -0.3}, "Pu 5f": {"electrons_per_atom": 5.5, "centre_eV": -1.06, "lower_mark_eV": -1.9, "upper_mark_eV": -0.4}, "Au 5d": {"electrons_per_atom": 9.6, "centre_eV": -4.97, "lower_mark_eV": -6.1, "upper_mark_eV": -3.9}, "Zn 3d": {"electrons_per_atom": 9.9, "centre_eV": -7.5, "lower_mark_eV": -7.7, "upper_mark_eV": -6.8}}, "states_at_the_fermi_level_per_eV_per_atom": 0.67, "mean_states_per_eV_per_atom_in_ranges_from_the_fermi_level": {"−1.5 to 0 eV": 1.33, "−0.3 to 0 eV": 0.87, "0 to 0.3 eV": 1.2, "0 to 1.5 eV": 0.9}, "shares_at_the_fermi_level_percent": {"Pu 5f": 49, "Pu 6d": 31, "Au 5d": 3, "the rest": 17}, "states_at_the_fermi_level_per_eV_per_atom_of_its_element": {"Pu 6d": 0.61, "Pu 5f": 0.99, "Au 5d": 0.051, "Zn 3d": 0.005}}, "structure": {"cell": {"a": 10.703, "b": 4.614, "c": 8.792, "beta": 117}, "sites": [["Pu", "2a", 0, 0, 0], ["Pu", "4i", 0.3485, 0, 0.322], ["Au", "4i", 0.0767, 0, 0.3994], ["Au", "4i", 0.2849, 0, 0.933], ["Zn", "4i", 0.3572, 0, 0.6872]], "relaxed_in": "r²SCAN", "starting_structure": "a calculated one from the Open Quantum Materials Database"}, "ground_state": {"method": "r²SCAN", "program": "our DFT code", "energy_above_hull_meV_per_atom": 0, "magnetic_order": "antiferromagnetic"}, "notes_on_the_results": {"notes": ["Within 1.5 eV of the Fermi level the density of states, per eV and atom and averaged over about 0.1 eV, is highest (1.71) at +0.30 eV. It stays above half of that from +0.08 to +0.58 eV. Within 1.5 eV of the Fermi level it is lowest (0.58) at +1.45 eV.", "The remaining notes are on the crystal's structure and ground state.", "In its magnetic order, a distortion strains the crystal by up to 0.3% and shifts atoms by up to 0.02 Å, which is averaged out in the structure that is given."]}, "run_times": {"this_property": ["Our DFT code, r²SCAN single point with density of states (18 atoms, 175 k-points, 864-point k-mesh for the density of states, spin-polarised): 18 min on 32 vCPUs (Intel Xeon)."]}}